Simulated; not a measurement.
{"formula": "BaMgIrGa2", "space_group": "P4/mmm", "property": "orbital make-up of the electronic states", "method": {"name": "r²SCAN, with Löwdin's projections of the states", "program": "our DFT code", "known_error": "In our tests on 61 crystals, our DFT code and VASP agreed within 0.05 eV on a centre and 1 point on a share nine times in ten, but another choice of orbitals often changes a share by 10 to 60% of itself, and typically moves a centre by 0.1 eV, or by 0.3 for an early metal's d and 0.7 for a metal's p."}, "notes": ["Our DFT code projects the states on free atoms' orbitals, made orthogonal by Löwdin's method, and our own script averages over energy, so counts and shares are approximate.", "A shell's centre is the mean energy of the middle 80% of its filled states, over all its element's atoms, and its marks are the means around their 10% and 90% points. Its count includes its share of the bonds, so a formally empty shell has one too.", "Energies are from the Fermi level, and states are counted down to −12 eV, or −17 for Ba 5p, Ga 4s and Ga 4p. A shell may have gaps between its marks, so its centre is a mean and needn't be a level. Weight in a distant band can pull a mark far out, and the centre too.", "Densities of states are of both spins, and are converged to about 5%, except beside narrow peaks and in dips. Those at the Fermi level are averaged over about 0.1 eV, so beside a steep edge they take in its tail.", "The rest of the states lies in shells that aren't named, such as most elements' outer s, or in no orbital, as between the atoms. Most metals' empty p shells aren't projected on, so their neighbours' counts and shares take in part of that weight.", "The empty d shell of Ba is projected on for the shares, and not for the counts.", "The d shell of Ba is wide enough to take in part of the neighbours' states, so its weight at the Fermi level can be too high.", "These states are calculated without spin–orbit coupling, which would split Ba 5p and Ir 5d."], "caution": "The crystal's structure or ground state is in some doubt; see the notes after the results.", "structure": {"cell": {"a": 4.85, "c": 5.033}, "sites": [["Ba", "1a", 0, 0, 0], ["Mg", "1c", 0.5, 0.5, 0], ["Ir", "1d", 0.5, 0.5, 0.5], ["Ga", "2e", 0, 0.5, 0.5]], "relaxed_in": "r²SCAN", "starting_structure": "a calculated one from the Open Quantum Materials Database"}, "values": {"filled_shells": {"Ba 5p": {"electrons_per_atom": 5.9, "centre_eV": -14.24, "lower_mark_eV": -14.4, "upper_mark_eV": -13.8}, "Ir 5d": {"electrons_per_atom": 8.2, "centre_eV": -3.45, "lower_mark_eV": -4.8, "upper_mark_eV": -2.4}, "Ga 4s": {"electrons_per_atom": 1.4, "centre_eV": -6.64, "lower_mark_eV": -8.5, "upper_mark_eV": -3.7}, "Ga 4p": {"electrons_per_atom": 2.5, "centre_eV": -2.9, "lower_mark_eV": -6.8, "upper_mark_eV": -0.7}}, "states_at_the_fermi_level_per_eV_per_atom": 0.46, "mean_states_per_eV_per_atom_in_ranges_from_the_fermi_level": {"−1.5 to 0 eV": 0.31, "−0.3 to 0 eV": 0.4, "0 to 0.3 eV": 0.42, "0 to 1.5 eV": 0.45}, "shares_at_the_fermi_level_percent": {"Ba 5d": 48, "Ga 4p": 23, "Ir 5d": 21, "Ga 4s": 1, "the rest": 7}, "states_at_the_fermi_level_per_eV_per_atom_of_its_element": {"Ba 5d": 1.1, "Ir 5d": 0.47, "Ga 4s": 0.013, "Ga 4p": 0.27}}, "ground_state": {"method": "r²SCAN", "program": "our DFT code", "energy_above_hull_meV_per_atom": 1, "magnetic_order": "ferromagnetic"}, "notes_on_the_results": {"notes": ["Within 1.5 eV of the Fermi level the density of states, per eV and atom and averaged over about 0.1 eV, is highest (0.66) at +1.35 eV. Within 1.5 eV of the Fermi level it is lowest (0.18) at −0.80 eV.", "The remaining notes are on the crystal's structure and ground state.", "DFT often gives a metal weak moments that the real one lacks, so this one's may not be real.", "The moments vanish in a run with spin–orbit coupling, so the magnetic order that is given may exist only without it."]}, "run_times": {"this_property": ["Our DFT code, r²SCAN single point with density of states, 2 runs (5 atoms, 448 k-points, 2,548-point k-mesh for the density of states, spin-polarised): 23 to 27 s each on 16 vCPUs (AMD EPYC).", "Of these, the runs added for the analysis of the shells (methods run: r²SCAN) used 6.1 vCPU-minutes.", "Of these, the runs added for the analysis of the Fermi level (methods run: r²SCAN) used 7.2 vCPU-minutes.", "A calculation may also rest on runs that weren't added for it."]}}